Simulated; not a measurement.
{"formula": "La2TeF4", "space_group": "R-3m", "property": "electronic permittivity and Born charges", "method": {"name": "HSE06 perturbation theory, with the ions held, on the structure from r²SCAN", "program": "dft", "known_error": "In our tests of HSE06 on 19 crystals without moments, the electronic permittivity was typically 2% from the measured one, and at worst 35% too low."}, "notes": ["The indices and the reflectance, at normal incidence, hold well below the gap and above the vibrations, and the polarisability is by Clausius and Mossotti's relation. A single permittivity is a mean over directions, and the single index and the reflectance follow from the mean electronic permittivity. The principal indices are listed lowest first, and the birefringence is their spread.", "Tensors have x along a and y in the plane of a and b, and a Born tensor is that of the atom at its site's listed position, with a row for each direction of the field. An element's sites are numbered in the structure's order.", "The structure's stability wasn't tested in HSE06.", "The values leave out spin–orbit coupling.", "The remaining notes are on the crystal's structure and ground state.", "The gap of a halide in r²SCAN is typically 25 to 35% too narrow, by our tests.", "With spin–orbit coupling a gap in r²SCAN is usually too narrow, so it needn't be nearer the real one than the gap without."], "structure": {"cell": {"a": 4.229, "c": 24.536}, "sites": [["La", "6c", 0, 0, 0.2384], ["Te", "3a", 0, 0, 0], ["F", "6c", 0, 0, 0.1396], ["F", "6c", 0, 0, 0.4356]], "relaxed_in": "r²SCAN", "starting_structure": "a calculated one from the Alexandria database"}, "values": {"electronic_permittivity": 4.42, "refractive_index": 2.1, "principal_refractive_indices": [2.011, 2.145, 2.145], "birefringence": 0.134, "reflectance_below_the_gap": 0.126, "electronic_polarisability_Å3_per_formula_unit": 16.1, "electronic_permittivity_tensor": [[4.6, 0, 0], [0, 4.6, 0], [0, 0, 4.05]], "born_charges_e": [{"site": "La", "mean": 4.25, "tensor": [[4.14, 0, 0], [0, 4.14, 0], [0, 0, 4.48]]}, {"site": "Te", "mean": -2.02, "tensor": [[-2.1, 0, 0], [0, -2.1, 0], [0, 0, -1.85]]}, {"site": "F1", "mean": -1.62, "tensor": [[-1.15, 0, 0], [0, -1.15, 0], [0, 0, -2.56]]}, {"site": "F2", "mean": -1.62, "tensor": [[-1.93, 0, 0], [0, -1.93, 0], [0, 0, -0.99]]}]}, "ground_state": {"method": "r²SCAN", "program": "dft", "energy_above_hull_meV_per_atom": 0, "magnetic_order": "none"}, "run_times": {"this_property": ["HSE06 single point (7 atoms, 49 k-points): 7 s on 16 vCPUs (AMD EPYC).", "HSE06 DFPT permittivity and Born charges with their ground state (7 atoms, 49 k-points, further k-points of its own for the field's response): 39 s on 16 vCPUs (AMD EPYC).", "Together these used 12 vCPU-minutes."]}}